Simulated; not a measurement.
{"formula": "NdCuSi", "space_group": "P6_3/mmc", "property": "phonon-limited electrical resistivity", "method": {"name": "Harmonic phonons and their coupling to the electrons by linear response in r²SCAN, without spin–orbit coupling, and then the Boltzmann equation, whose result our own script scales to the converged plasma energy", "program": "our DFT code", "known_error": "In our tests it gave 0.35 to 1.6 times the measured resistivities of 37 compounds, and typically 0.85 times, but no crystal in those tests has 4f moments."}, "notes": ["The mesh of phonons stands for a supercell 12 Å wide. The electrons' smearing of 0.4 eV, with which the phonons were calculated, can hide a weak charge-density wave. For the sums over the Fermi surface, the phonons and their coupling were interpolated onto a much denser mesh.", "The resistivity that is given without an axis is the inverse of the conductivity's mean over directions, the mean free path is a mean too, and the plasma energy a root mean square.", "The 4f moments of Nd, which would scatter the carriers too, are left out.", "In our tests on 20 superconductors, λ in r²SCAN was typically 1.5 times the value inferred from experiment.", "The remaining notes are on the crystal's structure and ground state.", "Nd is calculated as trivalent, with its 4f electrons held in the core, so their moment and levels are left out. Its PAW file is pslibrary's, regenerated with an added f projector that was set by agreement with VASP."], "caution": "Some of these results are doubtful; see the notes after them.", "values": {"resistivity_300K_microohm_cm": 46, "resistivity_by_axis_300K_microohm_cm": {"a": 34, "c": 160}, "resistivity_rise_300K_percent_per_K": 0.37, "resistivity_77K_microohm_cm": 7.0, "resistivity_of_8nm_wire_along_best_of_three_axes_300K_microohm_cm": 56, "current_weighted_mean_free_path_300K_nm": 7.5, "drude_lifetime_300K_fs": 12, "electronic_thermal_conductivity_by_wiedemann_franz_300K_W_per_m_K": 16, "plasma_energy_eV": 2.9, "plasma_energy_by_axis_eV": {"a": 3.4, "c": 1.6}, "root_mean_square_fermi_speed_1e6_m_per_s": 0.39, "states_of_both_spins_at_fermi_level_per_eV_per_atom": 0.44, "electron_phonon_coupling_lambda": 0.31, "transport_electron_phonon_coupling": 0.35, "phonon_energy_below_which_half_of_the_transport_coupling_lies_meV": 16, "phonon_energy_below_which_half_of_the_resistivity_at_77K_lies_meV": 14}, "structure": {"cell": {"a": 4.162, "c": 8.121}, "sites": [["Nd", "2a", 0, 0, 0], ["Cu", "2c", "1/3", "2/3", 0.25], ["Si", "2d", "1/3", "2/3", 0.75]], "relaxed_in": "r²SCAN", "starting_structure": "a measured one from the Crystallography Open Database"}, "ground_state": {"method": "r²SCAN", "program": "our DFT code", "energy_above_hull_meV_per_atom": 0, "magnetic_order_without_4f_moments": "none"}, "notes_on_the_results": {"notes": ["In μΩ cm, the resistivity is 1207 times the transport coupling, λ_tr, over the square of the plasma energy in eV, times 0.95 for how fully 300 K excites the phonons, and times 0.98 for the rest: the current favours the states that scatter least, and the bands change within kT of the Fermi level. The rise with temperature and the value at 77 K are by Ziman's formula, which at 77 K lay 10 to 80% above the full Boltzmann equation in our tests.", "The wire is a square one along a, the best of three directions at right angles, whose walls scatter every electron diffusely. Wires in other directions may differ: in our two tests on cubic metals, they gave up to 7% more in NiAl, and about twice as much in ReO₃.", "The mean free path isn't scaled to the converged plasma energy, and its convergence with the mesh for the Fermi surface wasn't checked. With an eighth of the points on the mesh for the Fermi surface, the resistivity comes out 1% lower, and the wire's differs by 1%. The full mesh's density of states is within 3% of the converged one. The phonons' own mesh wasn't refined. At q = (0.5, 0, 0) and q = (0.5, 0, 0.5) in the reciprocal axes of the cell that is given, where a distortion would double the primitive cell, the phonons are merely interpolated, so an instability there could be missed.", "The remaining notes are on the crystal's structure and ground state.", "Learned potentials relaxed some other structures of this formula and put them higher, and DFT didn't calculate them, so one may still be lower."]}, "run_times": {"this_property": ["Our DFT code, r²SCAN single point, 2 runs (6 atoms): 5 s (108 k-points) and 5 s (864 k-points) on 4 vCPUs.", "Our DFT code, r²SCAN relaxation (6 atoms, 405 k-points, 5 steps): 8 s on 4 vCPUs (AMD EPYC).", "Our DFT code, r²SCAN DFPT electron–phonon coupling with its ground state, Boltzmann resistivity and Eliashberg equations (6 atoms, 486 k-points, 18-point q-mesh, 9,216-point fine k- and q-mesh): 7.6 min on 60 vCPUs (AMD EPYC).", "Together these used 7.6 vCPU-hours."]}}